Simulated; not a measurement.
{"formula": "K2FeCl4", "space_group": "P2_1", "property": "Bader charges", "method": {"name": "r²SCAN+U+rVV10 (U = 2.5 eV on Fe), with Bader's analysis of the density", "program": "our DFT code", "known_error": "In our tests on over 100 crystals, our DFT code's and VASP's mean charges of an element differed by 0.01 e in the median, and by about 0.3 e at most, in perchlorates, where our DFT code's match a calculation with all the electrons."}, "notes": ["A Bader charge is not an oxidation state: in a salt it's usually smaller, and in an alloy it also counts how the atoms share the space.", "Our own script averages the atoms' charges, and gives any maximum of the density on a bond between two like atoms of a non-metal or metalloid to those atoms.", "The remaining notes are on the crystal's structure and ground state.", "In our tests on five chlorides and bromides, the gap in r²SCAN with a U was up to 1.5 eV too narrow.", "r²SCAN+U+rVV10 can choose the wrong magnetic order, or give one to a crystal that really has none.", "With a U, an order of the d orbitals can distort a crystal far more than it really does."], "caution": "The crystal's structure or ground state is in some doubt; see the notes after the results.", "structure": {"cell": {"a": 7.003, "b": 7.019, "c": 8.488, "beta": 108.73}, "sites": [["K", "2a", 0.2092, 0, 0.0542], ["K", "2a", 0.2651, 0.9931, 0.5657], ["Fe", "2a", 0.2387, 0.522, 0.8035], ["Cl", "2a", 0.0079, 0.261, 0.2613], ["Cl", "2a", 0.0258, 0.2604, 0.7441], ["Cl", "2a", 0.4186, 0.5734, 0.0791], ["Cl", "2a", 0.4227, 0.5394, 0.6231]], "relaxed_in": "r²SCAN+U+rVV10 (U = 2.5 eV on Fe)", "starting_structure": "a calculated one from the Alexandria database"}, "values": {"mean_charges_e": {"K": 0.87, "Fe": 1.29, "Cl": -0.76}, "mean_basin_volumes_Å3": {"K": 21.2, "Fe": 13.1, "Cl": 35.2}}, "ground_state": {"method": "r²SCAN+U+rVV10", "program": "our DFT code", "energy_above_hull_meV_per_atom": 41, "magnetic_order": "antiferromagnetic", "kind_of_order_is_decided_in_this_method": false}, "notes_on_the_results": {"notes": ["The remaining notes are on the crystal's structure and ground state.", "The crystal's relaxation began in space group P2_1/m with 14 atoms in the primitive cell, and didn't keep that symmetry.", "Another structure of this formula, one built by analogy with a form of K₂CoCl₄, in space group P2_1/c, lies 9 meV per atom below the crystal.", "The magnetic order is undecided, since the lowest states are too close to rank with confidence."]}, "run_times": {"this_property": ["Our DFT code, r²SCAN+U+rVV10 single point with Bader charges (14 atoms, 96 k-points, spin-polarised): 1.7 min on 16 vCPUs (Intel Xeon)."]}}